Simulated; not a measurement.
{"formula": "Ni4IrPt4", "space_group": "I4/mmm", "property": "optical response and colour of a metal", "method": {"name": "r²SCAN", "program": "dft", "known_error": "In our tests on 21 metals, its reflectance near 633 nm missed the measured one by 4 percentage points in the median, but by 19 to 28 in copper, TiN and AuAl₂, and in an earlier test by 38 in VN."}, "notes": ["The spectrum is that of independent particles, without local fields or spin–orbit coupling. The free electrons' damping isn't calculated, but taken as 0.1 eV. The transitions between bands are smeared by 0.1 eV, and their lifetimes, which would smooth peaks and dips, are left out.", "A reflectance is a flat surface's at normal incidence, and the colour is that of its mirror reflection in daylight. They and ε are means over polarisations. The film is free-standing and has that mean ε, and the sunlight is AM1.5G. The sphere is far smaller than the wavelength, and a value for a range is a mean over photon energy.", "These are the figures of the magnetic order that is given, and can change much with that order. The plasma energy and colour can be far off if the moments are false.", "The lowest plasmon is taken as the first energy at which ε₁ rises through zero with an ε₂ under 2, or under 5 if that zero is sharp.", "The remaining notes are on the crystal's structure and ground state.", "The magnetic orders were compared without spin–orbit coupling, which is strong on Ir, and can change which is lowest.", "r²SCAN can give a metal moments that are too large, or that the real one lacks, and can choose the wrong order."], "structure": {"cell": {"a": 8.036, "c": 3.719}, "sites": [["Ni", "8h", 0.3379, 0.3379, 0], ["Ir", "2a", 0, 0, 0], ["Pt", "8i", 0.3243, 0, 0]], "relaxed_in": "r²SCAN", "starting_structure": "a calculated one from the Alexandria database"}, "values": {"unscreened_plasma_energy_of_free_electrons_eV": 5.36, "least_unscreened_plasma_energy_over_polarisations_eV": 5.3, "polarisation_of_plasmon_and_onset": "none, as they are those of the mean ε", "lowest_plasmon_eV": null, "interband_onset_eV": null, "reflectance_percent": {"450 nm": 67, "550 nm": 72, "633 nm": 72, "650 nm": 72}, "permittivity_at_633_nm": {"ε1": -18, "ε2": 29}, "interband_ε2": {"0.5 eV": 135, "0.75 eV": 91, "1 eV": 58, "1.25 eV": 44, "1.5 eV": 39, "2 eV": 28, "3 eV": 12, "5 eV": 5.4}, "plasmonic_quality_−ε1/ε2_at_633_nm": 0.62, "colour_CIELAB": {"L*": 88, "a*": -2, "b*": 4, "C*": 4}, "sunlight_absorbed_by_an_opaque_piece_percent": 27, "daylight_through_a_10_nm_film_percent": 16, "width_of_hyperbolic_range_eV": 0.0, "absorption_of_a_small_sphere_in_water_um2_per_um3": {"400 to 700 nm": 12, "700 to 1350 nm": 2.8}, "mean_interband_ε2_from_800_to_2500_nm": 69}, "ground_state": {"method": "r²SCAN", "program": "dft", "energy_above_hull_meV_per_atom": 60, "magnetic_order": "ferromagnetic"}, "notes_on_the_results": {"notes": ["The free electrons' plasma energy is 5.36 eV (5.4 across c and 5.3 along c). The mean ε₁ first rises through zero at 6.77 eV, but with an ε₂ of 3.9 that is too damped to count as a plasmon. With such a loss a zero counts only if its width is under a fifth of its energy, and this one's width is 4.81 eV. The mean ε has no plasmon up to 24 eV.", "The mean ε₂ of the transitions between bands is already over 1 at 0.3 eV, the lowest energy that is looked at, so no onset is given.", "The absorption of a small sphere of it in water has no strong, clear peak between 0.5 and 5 eV, but rises to 98 μm² per μm³ by 5 eV. The sphere's plasmon needs ε₁ near −3.5 and a small ε₂.", "From 7.61 eV to 8 eV, the highest that is looked at, ε₁ is negative for one polarisation and positive for another. But to count as hyperbolic it has to be larger in size than ε₂ in both, and no such range is 0.05 eV wide. Within that stretch it comes nearest at 7.73 eV, where ε is −0.34 + 4.4i across c and 0.31 + 4.1i along c."]}, "run_times": {"this_property": ["r²SCAN single point with independent-particle optics (9 atoms, 1,080 k-points, 170 bands, k·p interpolation between the k-points, spin-polarised): 96 s on 16 vCPUs (AMD EPYC)."]}}